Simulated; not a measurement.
{"formula": "Rb2PbUO6", "space_group": "Fm-3m", "property": "refractive index and optical absorption", "method": {"name": "r²SCAN by independent particles, moved to HSE06's gap, without excitons, local fields, phonons or spin–orbit coupling", "program": "dft", "known_error": "In our tests on 54 crystals with direct gaps over 1.2 eV, it missed the refractive index measured below the gap by 3% on average, while Abbe numbers were about a quarter too high, and absorption near the edge was often only half the measured."}, "notes": ["The onsets share the error of HSE06's gap. In our three tests on gaps that end in an empty f level, HSE06 without spin–orbit coupling lay 0 to 1.1 eV above the measured optical gap.", "The remaining notes are on the crystal's structure and ground state.", "Where empty 5f levels set the gap, that in r²SCAN can be far narrower than a hybrid functional's, and we haven't tested it against measurement.", "With spin–orbit coupling a gap in r²SCAN is usually too narrow, so it needn't be nearer the real one than the gap without."], "caution": "Some of these results are doubtful; see the notes after them.", "values": {"refractive_index_at_long_wavelengths": 2.23, "electronic_permittivity": 4.96, "refractive_index_at_589_nm": 2.37, "abbe_number": 9.3, "onset_of_direct_absorption_at_1_per_μm_eV": 2.95, "onset_above_band_gap_eV": 0.03, "onset_of_direct_absorption_at_10_per_μm_eV": 3.14, "direct_absorption_at_589_nm_per_μm": 0, "efficiency_of_an_ideal_solar_cell_0.5_μm_thick_by_direct_absorption_percent": 5.3}, "structure": {"cell": {"a": 8.559}, "sites": [["Rb", "8c", 0.25, 0.25, 0.25], ["Pb", "4a", 0, 0, 0], ["U", "4b", 0.5, 0.5, 0.5], ["O", "24e", 0.2572, 0, 0]], "relaxed_in": "r²SCAN", "starting_structure": "a calculated one from the Alexandria database"}, "ground_state": {"method": "r²SCAN", "program": "dft", "energy_above_hull_meV_per_atom": 5, "magnetic_order": "none"}, "notes_on_the_results": {"notes": ["Every transition is moved up by 0.86 eV, which makes the least direct gap 2.91 eV, as in HSE06. That is also its band gap.", "The transition across r²SCAN's least direct gap, at L, is forbidden or nearly so: its Kane energy 2|p|²/m is under 0.01 eV. The first transition at that point whose mean Kane energy is 1 eV or more lies 2.45 eV higher.", "Up to 10 eV, the mean ε₂, smoothed by 0.1 eV, has peaks of 2.9 at 3.3 eV, 5.4 at 4.1 eV, 7.7 at 5.4 eV and 7.6 at 6.2 eV.", "Sunlight (AM1.5G) offers 2.4 mA/cm² above the band gap of 2.91 eV, of which a film 500 nm thick on a mirror, with no reflection at its front, absorbs 2.2. With only the radiative loss of a perfect absorber with that gap, a film's efficiency would be 5.3%.", "With an empty 5f shell, the real absorption can begin far under HSE06's gap. UO₃'s begins about 1 eV under it (Wei et al., Chem. Sci. 16, 6744, 2025), and uranyl salts absorb from 2.5 eV (Skrodzki et al., Sci. Rep. 8, 11629, 2018), though our HSE06 gives UO₂F₂ a gap of 5.0 eV. If p, d or f levels of Pb and uranium form a band edge, spin–orbit coupling mixes them, which can brighten a weak or forbidden transition, though not one that parity forbids. r²SCAN misplaces the f levels of uranium, so the transitions from or to them are unreliable.", "Spin–orbit coupling, which is left out, narrows the least direct gap by 0.31 eV, and may move the onsets by as much. The Abbe number would be lower, with the edge so near to blue light. A solar cell's efficiency could be far from this one."]}, "run_times": {"this_property": ["HSE06 single point with band energies (10 atoms, 4×4×4 k-mesh, bands at 1 k-point): 34 s on 16 vCPUs (Intel Xeon).", "r²SCAN single point with independent-particle optics (10 atoms, 5×5×5 k-mesh, 86 bands, k·p interpolation between the k-points): 34 s on 4 vCPUs (Intel Xeon).", "r²SCAN single point with independent-particle optics (10 atoms, 5×5×5 k-mesh, 1 k-point for the optics, 28 empty bands): 14 s on 4 vCPUs (Intel Xeon).", "Together these used 12 vCPU-minutes."]}}